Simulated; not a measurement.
{"formula": "AlN", "space_group": "P6_3mc", "property": "point defect", "of": {"defect": "Ce on Al's site"}, "method": {"name": "HSE06 supercell at one k-point, with the atoms relaxed from where r²SCAN left them after a search in PBEsol, and corrected for its size, with r²SCAN's changes of energy in a larger supercell of 156 atoms", "program": "VASP 6.6.1, with our DFT code for the band gap and the permittivities, and pydefect 0.10.1 for the correction", "known_error": "Levels of a 4f shell weren't checked against measurement, but in r²SCAN Eu's lay 1.1 and 2.9 eV nearer the valence band, in two crystals, than an empirical model of spectra puts them; those tests had no larger supercell and no relaxation in the hybrid. This method failed a later check on impurities of many sorts, though it would have passed without the cases in Ge. It missed 11 of 52 measured levels, and we allowed at most a fifth. With each missed one put at a band edge, it was off by 17% of the gap on average, and a guess of mid-gap by 24%. That leaves out 54 more, which it hadn't settled or hadn't been run for. Of the 33 in hosts other than Ge it missed 2, and was off by 9%, against that guess's 24%."}, "notes": ["Charges from +1 to −3 were calculated, in a supercell of 64 atoms whose images lie 9.6 Å apart. There, at one mean-value k-point, away from Γ, VASP relaxed 21 defect structures with PBEsol, and then, with r²SCAN, the best at each charge that the defect held. A relaxation stops, often at its first step in the second functional, once it is predicted to gain under 4 meV more in the first or 8 meV in the second, and that gain is counted. One that runs out of steps may have up to 50 meV left. The size correction (after Kumagai and Oba) uses a static permittivity of 7.7 to 9.1 by axis.", "Where Ce has a partly filled d or f shell, its levels are less sure, since its starting structures and spins come from semilocal functionals, and a hybrid too can misplace such a shell. Spin–orbit coupling is left out, though it is strong in the f shell of Ce.", "Only the nearest neighbours are listed, so longer bonds may be left out.", "The remaining notes are on the crystal's structure and ground state.", "The gap in r²SCAN is typically 20 to 30% too narrow, by our tests."], "caution": "Some of these results are doubtful; see the notes after them.", "values": {"host_band_gap_eV": 5.6, "stable_charges": [1, 0], "transition_levels": [{"charges": "+1/0", "above_valence_band_eV": 2.57, "below_conduction_band_eV": 3.03}], "capture_of_a_carrier": {"charge_before": 1, "captures": "electron", "zero_phonon_line_eV": 3.03, "relaxation_energy_eV": 0.68, "mean_phonon_energy_meV": 90, "huang_rhys_factor": 7.6, "classical_barrier_to_nonradiative_capture_eV": 2.01, "emission_peak_if_radiative_eV": 2.35, "emission_width_at_300_K_eV": 0.6}}, "structure": {"cell": {"a": 3.107, "c": 4.979}, "sites": [["Al", "2b", "1/3", "2/3", 0], ["N", "2b", "1/3", "2/3", 0.3816]], "relaxed_in": "r²SCAN", "starting_structure": "a measured one from the Crystallography Open Database"}, "ground_state": {"method": "r²SCAN", "program": "our DFT code", "energy_above_hull_meV_per_atom": 0, "magnetic_order": "none"}, "notes_on_the_results": {"notes": ["VASP then relaxed the perfect cell and five of the defect's structures in HSE06, on the same lattice. The perfect cell's atoms hardly moved. The valence-band top is the perfect cell's highest level, moved by r²SCAN's step from its k-point to the true top, and the gap of 5.6 eV is HSE06's by our DFT code.", "With r²SCAN, VASP also relaxed the states that are stable or nearly so in a larger supercell, of 156 atoms whose images lie 12.3 Å apart, and corrected them likewise. That changed their energies by −0.04 eV at +1, −0.12 eV at 0 and +0.02 eV at −1. HSE06 wasn't run in that cell, and its energies at those charges are given the same changes. A still larger cell might move a level by up to as much again, either way.", "As the Fermi level rises through the gap, the defect's charge goes from +1 to 0. (+1/0) lies 2.57 eV above the valence-band top and 3.03 eV below the conduction-band bottom. No negative state was found to be stable in the gap (though the crossing (0/−1) lies only 0.23 eV inside the conduction band).", "Counting from the valence-band top, the study from r²SCAN's energies, in the same gap, has (+1/0) at 2.96 eV; (0/−1) at 5.49 eV.", "At a charge of +1, it has 4 N at 2.14 to 2.21 Å, where Al had 4 N at 1.89 Å. At a charge of 0, with one unpaired electron and 93% of the atoms' spin on one Ce, it has 4 N at 2.23 to 2.29 Å, where Al had 4 N at 1.89 Å.", "The defect's own relaxation in HSE06 gained 0.01 eV at +1, 0.00 eV at 0, 0.01 eV at −1, 0.03 eV at −2 and 0.04 eV at −3.", "At a charge of +1 the defect can capture an electron from the conduction-band bottom, which frees 3.03 eV. The atoms then move, by 1.0 amu^½ Å in mass-weighted distance, and give 0.68 eV to phonons, so the emission peaks at 2.35 eV. Of that relaxation, 0.25 eV is the correction for the cell's size, mostly for the ions' polarisation beyond it. The motion and its forces are only those within the cell. By the forces that set off that motion, the phonons' mean energy is 90 meV, and so the Huang–Rhys factor is 7.6. That makes the band 0.59 eV wide at half its height in the cold, and 0.60 eV at 300 K. The two states' parabolas cross 2.0 eV up, which is the classical barrier to capture without light. Any error in HSE06's gap passes into these energies. Stiff modes rule the phonons' mean energy, so the Huang–Rhys factor is a lower bound. This isn't the light of a transition within Ce's own d or f shells, which wasn't calculated. In our one test, HSE06 put the emission of C in GaN 0.6 eV too low.", "HSE06 often makes so wide a gap too narrow, by a few tenths of an eV or, in the widest, by over 2 eV, so levels may lie further from one edge or both than is given, and one just inside the true gap may be missed.", "The functionals r²SCAN, HSE06 and DD-RSH-CAM agree that this defect can turn positive (a donor level), but not on whether it can also turn negative (an acceptor level): in r²SCAN it is stable at a charge of +1, 0 and −1; in HSE06 and DD-RSH-CAM at +1 and 0. A level counts here however deep it is, and needn't dope the crystal. The one level that can be compared is (+1/0): r²SCAN, HSE06 and DD-RSH-CAM put it 53%, 46% and 49% of the way up their gaps, and differ by 7% of the gap. These results aren't independent: each hybrid starts from r²SCAN's structures and spins and tries no other charge, and r²SCAN takes HSE06's band edges.", "Across a series of dopants on Al's site in this crystal, r²SCAN, HSE06 and DD-RSH-CAM mostly agree on the trend of the levels that all three give as values. Among 11 dopants, 52 pairs of those levels have the same charges and lie at least 5% of the gap apart in some functional, and all three put 49 of these pairs in the same order. That leaves out any level that one of them doesn't settle, on which they may agree less. On whether a dopant can turn positive, negative, both or neither anywhere in the gap, they agree for 10 of the 13 whose stable charges all three give.", "The remaining notes are on the crystal's structure and ground state.", "Only estimates put some other structures of this formula higher, so one may still be lower. They rest partly on a stored DFT result in our DFT code's r²SCAN, and partly on structures that a learned potential relaxed, and DFT didn't."]}, "run_times": {"this_property": ["Our DFT code, r²SCAN single point (4 atoms, 320 k-points): 4 s on 4 vCPUs (AMD EPYC).", "Our DFT code, HSE06 single point (4 atoms, 144 k-points): 3 s on 16 vCPUs (AMD EPYC).", "Our DFT code, r²SCAN single point with band energies (4 atoms, 600 k-points, bands at 4 k-points): 4 s on 4 vCPUs (AMD EPYC).", "Our DFT code, r²SCAN DFPT Γ-point phonons, permittivity and Born charges with their ground state (4 atoms, 320 k-points, further k-points of its own for the field's response): 8 s on 4 vCPUs (Intel Xeon).", "pydefect, finite-size charge corrections, 30 runs: 2 to 4 s each on 4 vCPUs (AMD EPYC), summing to 77 s.", "Its runs, timed or not, include those on the perfect crystal, and the semilocal search for the defect's structures."]}}